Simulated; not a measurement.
{"formula": "TiVMn2As4", "space_group": "P2/m", "property": "electric field gradients and quadrupole couplings", "method": {"name": "r²SCAN", "program": "dft", "known_error": "In our tests on 74 crystals, none a known magnet or with a U, 83 quadrupole couplings lay typically 10% from the measured ones, but small ones can be far off, and in four salts with nearly degenerate d orbitals Fe's Mössbauer splittings were mostly 1.6 to 3 times too large."}, "notes": ["The gradients are for atoms at rest. Vzz is the tensor's principal value of largest size. A coupling is the size of eQVzz/h, for the isotope's tabulated quadrupole moment Q (Stone, IAEA, INDC(NDS)-0833, 2021). A site's number counts its element's sites in the structure's order.", "The gradients are those of the magnetic state, whose order, uneven filling of the orbitals or slight distortion can give a site a gradient or an asymmetry that the structure's symmetry forbids. Where it makes a site's atoms differ, the largest is given. An NQR line leaves out the hyperfine field of that order, which would split it.", "The remaining notes are on the crystal's structure and ground state.", "r²SCAN can give a metal moments that are too large, or that the real one lacks, and can choose the wrong order."], "caution": "Some of these results are doubtful; see the notes after them.", "values": {"sites": {"Ti": {"Vzz_1e21_V_per_m2": -3.7, "asymmetry": 0.21, "isotope": "49Ti", "quadrupole_coupling_size_MHz": 22.1, "highest_NQR_line_MHz": 4.72}, "V": {"Vzz_1e21_V_per_m2": -2.88, "asymmetry": 0.93, "isotope": "51V", "quadrupole_coupling_size_MHz": 3.62, "highest_NQR_line_MHz": 0.702}, "Mn1": {"Vzz_1e21_V_per_m2": -4.29, "asymmetry": 0.07, "isotope": "55Mn", "quadrupole_coupling_size_MHz": 34.2, "highest_NQR_line_MHz": 10.3}, "Mn2": {"Vzz_1e21_V_per_m2": -3.62, "asymmetry": 0.1, "isotope": "55Mn", "quadrupole_coupling_size_MHz": 28.9, "highest_NQR_line_MHz": 8.65}, "As1": {"Vzz_1e21_V_per_m2": -8.38, "asymmetry": 0.93, "Vzz_axis": "towards a neighbouring Ti", "isotope": "75As", "quadrupole_coupling_size_MHz": 63.0, "highest_NQR_line_MHz": 35.7}, "As2": {"Vzz_1e21_V_per_m2": 8.77, "asymmetry": 0.81, "Vzz_axis": "towards a neighbouring Mn", "isotope": "75As", "quadrupole_coupling_size_MHz": 66.0, "highest_NQR_line_MHz": 36.4}}}, "structure": {"cell": {"a": 5.919, "b": 3.605, "c": 6.491, "beta": 90.32}, "sites": [["Ti", "1a", 0, 0, 0], ["V", "1h", 0.5, 0.5, 0.5], ["Mn", "1d", 0.5, 0, 0], ["Mn", "1f", 0, 0.5, 0.5], ["As", "2m", 0.2514, 0, 0.6687], ["As", "2n", 0.2543, 0.5, 0.1724]], "relaxed_in": "r²SCAN", "starting_structure": "a calculated one from the Materials Project"}, "ground_state": {"method": "r²SCAN", "program": "dft", "energy_above_hull_meV_per_atom": 25, "magnetic_order": "ferromagnetic"}, "notes_on_the_results": {"notes": ["By Löwdin's projections, As1's p orbital along the axis of Vzz holds 1.38 electrons, and the two across it 1.30 each on average; As2's p orbital along the axis of Vzz holds 1.30 electrons, and the two across it 1.35 each on average. These counts move charge from anions to cations, so they compare only between sites with like neighbours, and to about 0.03 electron. In our tests an imbalance of under 0.2 electron followed the gradient poorly.", "At Ti, V, Mn1 and Mn2, a coarser mesh of k-points may change the gradient by up to a quarter, or by 0.04 × 10²¹ V/m² where it is small.", "Where the asymmetry is near 1, Vzz's sign and axis say little."]}, "run_times": {"this_property": ["r²SCAN single point with electric field gradients, 2 runs (8 atoms, spin-polarised): 94 s (1,350 k-points) and 3.0 min (2,880 k-points) on 16 vCPUs (AMD EPYC).", "r²SCAN single point (8 atoms, 600 k-points, spin-polarised): 45 s on 16 vCPUs (AMD EPYC).", "Together these used 85 vCPU-minutes."]}}